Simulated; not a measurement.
{"formula": "TiPd6Au5", "space_group": "Cmmm", "property": "optical response and colour of a metal", "method": {"name": "r²SCAN", "program": "dft", "known_error": "In our tests on 21 metals, its reflectance near 633 nm missed the measured one by 4 percentage points in the median, but by 19 to 28 in copper, TiN and AuAl₂, and in an earlier test by 38 in VN."}, "notes": ["The spectrum is that of independent particles, without local fields or spin–orbit coupling. The free electrons' damping isn't calculated, but taken as 0.1 eV. The transitions between bands are smeared by 0.1 eV, and their lifetimes, which would smooth peaks and dips, are left out.", "A reflectance is a flat surface's at normal incidence, and the colour is that of its mirror reflection in daylight. They and ε are means over polarisations. The film is free-standing and has that mean ε, and the sunlight is AM1.5G. The sphere is far smaller than the wavelength, and a value for a range is a mean over photon energy.", "r²SCAN puts the filled d bands of Au too high, so any transitions from them begin too low, in a true metal by some tenths of an eV.", "The lowest plasmon is taken as the first energy at which ε₁ rises through zero with an ε₂ under 2, or under 5 if that zero is sharp. The strongest peak of energy loss can lie far higher. Over 8 eV ε₁ often grazes zero, so the plasmon can be many eV wide, and another zero could have counted. Its energy hasn't been tested against measurement."], "structure": {"cell": {"a": 4.061, "b": 12.172, "c": 7.731}, "sites": [["Ti", "2a", 0, 0, 0], ["Pd", "4l", 0, 0.5, 0.2365], ["Pd", "8n", 0, 0.1624, 0.2435], ["Au", "2d", 0, 0, 0.5], ["Au", "4i", 0, 0.3344, 0], ["Au", "4j", 0, 0.3345, 0.5]], "relaxed_in": "r²SCAN", "starting_structure": "a calculated one from the Alexandria database"}, "values": {"unscreened_plasma_energy_of_free_electrons_eV": 4.37, "least_unscreened_plasma_energy_over_polarisations_eV": 4.21, "polarisation_of_plasmon_and_onset": "none, as they are those of the mean ε", "lowest_plasmon_eV": 23.5, "interband_onset_eV": null, "reflectance_percent": {"450 nm": 63, "550 nm": 65, "633 nm": 67, "650 nm": 67}, "permittivity_at_633_nm": {"ε1": -11, "ε2": 29}, "interband_ε2": {"0.5 eV": 66, "0.75 eV": 48, "1 eV": 40, "1.25 eV": 40, "1.5 eV": 43, "2 eV": 28, "3 eV": 13, "5 eV": 5.6}, "plasmonic_quality_−ε1/ε2_at_633_nm": 0.38, "colour_CIELAB": {"L*": 85, "a*": 1, "b*": 2, "C*": 2}, "sunlight_absorbed_by_an_opaque_piece_percent": 34, "daylight_through_a_10_nm_film_percent": 18, "width_of_hyperbolic_range_eV": 0.0, "absorption_of_a_small_sphere_in_water_um2_per_um3": {"400 to 700 nm": 13, "700 to 1350 nm": 3.5}, "mean_interband_ε2_from_800_to_2500_nm": 45}, "ground_state": {"method": "r²SCAN", "program": "dft", "energy_above_hull_meV_per_atom": 0, "magnetic_order": "none"}, "notes_on_the_results": {"notes": ["The free electrons' plasma energy is 4.37 eV (4.6 along a, 4.3 along b and 4.2 along c). The mean ε₁ first rises through zero at 1.01 eV, but with an ε₂ of 42 that is too damped to count as a plasmon. The lowest zero that is sharp, or has little loss, is the plasmon at 23.50 eV.", "The mean ε₂ of the transitions between bands is already over 1 at 0.3 eV, the lowest energy that is looked at, so no onset is given. A clear window, in which it stays under 1 just above the plasmon, is looked for only where the plasmon lies under 5 eV.", "The absorption of a small sphere of it in water has no strong, clear peak between 0.5 and 5 eV, but rises to 88 μm² per μm³ by 5 eV. The sphere's plasmon needs ε₁ near −3.5 and a small ε₂.", "From 0.87 eV to 1.51 eV, ε₁ is negative for one polarisation and positive for another, and that is the widest of several such stretches. But to count as hyperbolic it has to be larger in size than ε₂ in both, and no such range is 0.05 eV wide. Within that stretch it comes nearest at 0.96 eV, where ε is 6.4 + 38i along a, −7.2 + 44i along b and −5.2 + 43i along c."]}, "run_times": {"this_property": ["r²SCAN single point with independent-particle optics (12 atoms, 324 k-points, 203 bands, k·p interpolation between the k-points): 4.0 min on 4 vCPUs (AMD EPYC)."]}}